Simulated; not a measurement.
{"formula": "TlCl", "space_group": "Pm-3m", "property": "the electronic and static permittivities, Born charges and optical vibrations at Γ", "method": {"name": "the dielectric response, starting from the crystal as relaxed in r²SCAN0", "program": "our DFT code", "run_in": "r²SCAN0", "as_run": ["Our DFT code calculated the response to a field and the vibrations at Γ by perturbation theory in r²SCAN0, for the relaxed crystal."], "by_quantity": ["birefringence: r²SCAN0, of the electrons alone, at long wavelengths; in size", "refractive index: r²SCAN0, of the electrons alone, at long wavelengths"], "in_general": "Perturbation theory gives the electronic permittivity and, except in most magnets, the Born charges. Where it can't take the ground state's functional, another stands in. Harmonic vibrations give the ions' part. Against measurements, r²SCAN's electronic permittivity was typically 5% off (HSE06's 2%), at worst 31% high or 66% low, and the top frequency 3%. Across 120 crystals, r²SCAN's static permittivity was typically 4% off below 20, and 21% above. Our DFT code gives the electrons' response and force constants. A repeat uses VASP. Our own scripts take slopes where runs give only forces or Berry phases, impose symmetry and sum rules, find the modes, and apply Gonze and Lee's formulas."}, "notes": ["Our DFT code calculated the response to a field and the vibrations at Γ by perturbation theory in r²SCAN0, for the relaxed crystal."], "caution": "Some of these results are doubtful; see the notes after them.", "structure": {"cell": {"a": 3.841}, "sites": [["Tl", "1a", 0, 0, 0], ["Cl", "1b", 0.5, 0.5, 0.5]], "relaxed_in": "r²SCAN0", "starting_structure": "a measured one from the Crystallography Open Database"}, "values": {"electronic_permittivity": 4.57, "static_permittivity": null, "refractive_index": 2.139, "birefringence": 0, "lowest_optical_vibration_at_Γ_in_cm⁻¹": 43, "highest_vibration_at_Γ_without_the_longitudinal_shift_in_cm⁻¹": 43, "highest_vibration_at_Γ_with_the_longitudinal_shift_in_cm⁻¹": 165}, "notes_on_the_results": {"notes": ["Electronic permittivity ε∞, with the ions held: 4.57. Well below the gap and above the vibrations, the mean gives a refractive index of 2.139.", "Born charges in e, as means over directions: Tl +2.01, Cl −2.01.", "The static permittivity is too unsure to count as a result. It rests on a polar vibration so soft, at 43 cm⁻¹, that a small error in the forces would change it by more than a fifth. As calculated, the static permittivity would be 66.7.", "Optical vibrations at Γ, without the longitudinal shift, in cm⁻¹: 43* (×3). Those marked * are infrared-active. With the field that a long polar wave brings, the highest frequency in any direction is 165 cm⁻¹."], "on_the_method": {"caveats": ["The static permittivity is too unsure to count as a result. It rests on a polar vibration so soft, at 43 cm⁻¹, that a small error in the forces would change it by more than a fifth."]}}, "run_times": {"this_calculation": ["Our DFT code, r²SCAN0 DFPT Γ-point phonons with their ground state (2 atoms, 256 k-points): 33 s on 16 vCPUs (Intel Xeon).", "Our DFT code, r²SCAN0 single point (2 atoms, 5×5×5 k-mesh): 5 s on 16 vCPUs (Intel Xeon).", "Our DFT code, r²SCAN0 DFPT permittivity and Born charges with their ground state, 2 runs (2 atoms): 11 s (5×5×5 k-mesh) and 35 s (500 k-points) on 16 vCPUs (Intel Xeon).", "Together these used 22 vCPU-minutes."]}}